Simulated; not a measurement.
{"formula": "Y3CoGe7", "space_group": "Amm2", "property": "relaxed structure and formation energy", "method": {"name": "r²SCAN", "program": "dft", "known_error": "On alloys and other crystals with few anions or none in our tests, it missed measured formation enthalpies by 0.05 eV per atom and volumes by 1.5% on average. Its competing phases and elements may have used any of our builds. Put on one zero, their energies agreed within 0.13 meV per atom in nine of ten, but about one magnetic run in fifty ended in another state."}, "notes": ["A learned potential took the relaxation's first steps, and DFT finished it. No distortion of lower symmetry was looked for, except any that an order of spins or orbitals brings, so the crystal may be unstable against one.", "The hull is built from a list of measured and predicted phases of these elements, in the same method. Most of those were relaxed by a learned potential and then loosely by DFT, which in a few left the potential's cell as it was.", "In our tests the cohesive energies of 22 transition metals missed by 0.4 eV per atom on average, and a compound carries its elements' errors in proportion.", "The states at the Fermi level are averaged over about 0.1 eV.", "A label such as Y1 counts that element's sites, in the structure's order.", "The formation energy is relative to hcp Y (ferromagnetic in r²SCAN, unlike the real metal; the moments lower that metal by about 40 meV per Y atom), ferromagnetic fcc Co (lower in r²SCAN than its usual form) and diamond Ge.", "Our list of phases has no other structure of this formula, so none was compared.", "r²SCAN puts the magnetic metals Cr, Fe and Co too low in energy beside many of their compounds, so one that has been made can seem unstable, most of all where that element is among its competing phases. In our tests, the formation energies of CoSb, Co₂P, Zr₂Co, HfCo₂, FeGe, FeSi and Cr₃Si lay about 0.1 to 0.2 eV per atom above measured ones, but those of Pt's alloys with Cr or Fe (CrPt₃, FePt, FePt₃ and Fe₃Pt) lay about as far below."], "structure": {"cell": {"a": 4.142, "b": 4.063, "c": 25.279}, "sites": [["Y", "2a", 0, 0, 0], ["Y", "2a", 0, 0, 0.369], ["Y", "2b", 0.5, 0, 0.6858], ["Co", "2b", 0.5, 0, 0.8127], ["Ge", "2a", 0, 0, 0.1806], ["Ge", "2a", 0, 0, 0.5926], ["Ge", "2a", 0, 0, 0.7737], ["Ge", "2b", 0.5, 0, 0.0911], ["Ge", "2b", 0.5, 0, 0.2736], ["Ge", "2b", 0.5, 0, 0.4667], ["Ge", "2b", 0.5, 0, 0.9036]], "relaxed_in": "r²SCAN", "before_relaxation": {"source": "a calculated one, made by putting other elements into a structure from the Materials Project or the Crystallography Open Database and relaxing it with the learned potential PET-OMat", "space_group": "Amm2", "cell": {"a": 4.174, "b": 4.106, "c": 25.192}, "sites": [["Y", "2a", 0, 0, 0], ["Y", "2a", 0, 0, 0.3706], ["Y", "2b", 0.5, 0, 0.6844], ["Co", "2b", 0.5, 0, 0.8132], ["Ge", "2a", 0, 0, 0.1849], ["Ge", "2a", 0, 0, 0.5922], ["Ge", "2a", 0, 0, 0.7732], ["Ge", "2b", 0.5, 0, 0.0906], ["Ge", "2b", 0.5, 0, 0.2729], ["Ge", "2b", 0.5, 0, 0.4707], ["Ge", "2b", 0.5, 0, 0.9054]]}}, "values": {"formation_energy_eV_per_atom": -0.555, "energy_above_hull_meV_per_atom": 66, "cohesive_energy_eV_per_atom": 4.58, "band_gap_eV": 0.0, "states_at_fermi_level_per_eV_per_atom": 0.32, "unenhanced_sommerfeld_coefficient_mJ_per_K2_per_mol_of_atoms": 0.76, "density_g_per_cm3": 6.51, "volume_Å3_per_atom": 19.34, "magnetic_order": "none", "dimensions_of_bonding": 3, "is_polar": true, "nearest_neighbours_Å": {"Co–Ge": 2.26, "Ge–Ge": 2.58, "Y–Ge": 2.9}, "neighbours": {"Y1": "10 Ge (4 at 3.02, 4 at 3.10 and 2 at 3.20 Å)", "Y2": "10 Ge at 3.03 to 3.22 Å and 4 Co at 3.23 Å", "Y3": "12 Ge at 2.90 to 3.14 Å and 1 Co at 3.21 Å", "Co": "5 Ge (2 at 2.26, 2 at 2.29 and 1 at 2.30 Å) and 5 Y (1 at 3.21 and 4 at 3.23 Å)", "Ge1": "4 Y at 2.90 Å and 8 Ge at 3.01 to 3.13 Å [cuboctahedron]", "Ge2 and Ge4": "6 Ge at 2.90 to 3.07 Å and 4 Y at 3.10 to 3.14 Å", "Ge3 and Ge5": "2 Co at 2.26 to 2.29 Å (128 to 129° apart), 6 Ge at 2.90 to 3.13 Å and 4 Y at 3.01 to 3.18 Å", "Ge6": "2 Ge at 2.58 Å (104° apart) and 6 Y (4 at 3.02 and 2 at 3.22 Å)", "Ge7": "1 Co at 2.30 Å, 2 Ge at 2.58 Å and 6 Y (4 at 3.03 and 2 at 3.20 Å)"}, "shortest_distances_of_other_pairs_Å": {"Y–Y": 3.89}, "lowest_mixture_of_other_formulas": [{"formula": "Y3CoGe6", "space_group": "Cmcm", "share_of_atoms": 0.909, "formation_energy_eV_per_atom": -0.683, "structure_is_from": "our own calculations"}, {"formula": "Ge", "share_of_atoms": 0.091}], "energy_above_that_mixture_meV_per_atom": 66}, "notes_on_the_results": {"notes": ["No lower state came from starting with parallel or opposed spins."]}, "run_times": {"relaxation_and_ground_state": ["r²SCAN single point, 12 runs: from 20 s (11 atoms, 60 k-points, spin-polarised) to 2.6 min (22 atoms, 100 k-points, spin-polarised, light settings) on 4 vCPUs, summing to 12 min.", "r²SCAN single point (22 atoms, 144 k-points, spin-polarised, light settings): 58 s on 16 vCPUs (Intel Xeon).", "r²SCAN relaxation (11 atoms, 243 k-points, 6 steps): 36 s on 4 vCPUs (Intel Xeon 6975P-C).", "r²SCAN single point with band energies (11 atoms, 200 k-points, bands at 179 k-points): 3.5 min on 4 vCPUs (AMD EPYC 7R43).", "Together these used 81 vCPU-minutes."]}}